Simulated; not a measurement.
{"series": "Wurtzites with 9 Ge on cation sites and 3 cation vacancies, in a cell of 48 formula units, stress-free", "what_changes": "the host", "about": "These values are gathered from the members' own records, and the series may have further members that aren't given here. A pair of members is compared in the methods that have both. The methods disagree on it if two put it in opposite orders, each by more than any stated margin, and it's otherwise too close to tell if one is within that margin. Signs are counted likewise. A percentage is null where the mean size is within the margin. Agreement between methods doesn't show that they're right.", "quantities": [{"quantity": "the rock salt phase's energy over the wurtzite phase's, in meV per formula unit", "methods_and_checks": ["DFT, from structures that the learned potential PET-MAD proposed. Each semilocal functional has its own relaxations, and any other method is a single point on those of r²SCAN+rVV10. Rock salt's cations are always quasi-random. The nearest checks against measurements follow, for r²SCAN+rVV10. The dopant's share past which rock salt is lower than wurtzite, against where it first appears in films: 33% off on 4 values (mark 25%). This missed our marks. It's 49% against 35 to 40% in AlScN, 37% against 58% in ZnMgO, and 19% against 30% in AlCrN."], "members": [{"member": "AlN", "r²SCAN+rVV10": 358.7, "r²SCAN": 401.9, "PBEsol": 270.1, "LDA": 258.6, "HSE06": 365.1}, {"member": "GaN", "r²SCAN+rVV10": 679.2, "r²SCAN": 731.3, "PBEsol": 636.5, "LDA": 645.4, "HSE06": 742.2}, {"member": "Al0.75Sc0.25N", "r²SCAN+rVV10": 195.2, "r²SCAN": 240.0, "PBEsol": 126.3, "LDA": 106.6, "HSE06": 219.5}, {"member": "Al0.67Sc0.33N", "r²SCAN+rVV10": 125.7, "r²SCAN": 168.9, "PBEsol": 69.7, "LDA": 48.9, "HSE06": 152.8}], "agreement": {"margin": 2.0, "all methods": {"on_each_member's_sign": {"agree": 4, "disagree": 0}, "on_each_pair's_order": {"agree": 6, "disagree": 0}}, "r²SCAN against r²SCAN+rVV10": {"on_each_member's_sign": {"agree": 4, "disagree": 0}, "on_each_pair's_order": {"agree": 6, "disagree": 0}, "mean_difference": 45.8, "mean_absolute_difference_as_percent_of_the_mean_size": 13.5, "mean_absolute_difference_in_changes_between_members_as_percent_of_their_mean_size": 1.6}, "PBEsol against r²SCAN+rVV10": {"on_each_member's_sign": {"agree": 4, "disagree": 0}, "on_each_pair's_order": {"agree": 6, "disagree": 0}, "mean_difference": -64.0, "mean_absolute_difference_as_percent_of_the_mean_size": 18.9, "mean_absolute_difference_in_changes_between_members_as_percent_of_their_mean_size": 8.3}, "LDA against r²SCAN+rVV10": {"on_each_member's_sign": {"agree": 4, "disagree": 0}, "on_each_pair's_order": {"agree": 6, "disagree": 0}, "mean_difference": -74.8, "mean_absolute_difference_as_percent_of_the_mean_size": 22.0, "mean_absolute_difference_in_changes_between_members_as_percent_of_their_mean_size": 11.6}, "HSE06 against r²SCAN+rVV10": {"on_each_member's_sign": {"agree": 4, "disagree": 0}, "on_each_pair's_order": {"agree": 6, "disagree": 0}, "mean_difference": 30.2, "mean_absolute_difference_as_percent_of_the_mean_size": 8.9, "mean_absolute_difference_in_changes_between_members_as_percent_of_their_mean_size": 9.5}}}, {"quantity": "the wurtzite phase's gap, in eV", "methods_and_checks": ["DFT, from structures that the learned potential PET-MAD proposed. Each semilocal functional has its own relaxations, and any other method is a single point on those of r²SCAN+rVV10. The gap counts a defect's level. The nearest checks against measurements follow. The HSE06 gap, against AlScN, AlBN, AlYN and ZnMgO films: 12% off on 13 values (mark 10%); the changes are 39% off; 7 of 8 go the right way. This missed our marks."], "members": [{"member": "AlN", "r²SCAN+rVV10": 2.97, "r²SCAN": 2.96, "PBEsol": 2.36, "LDA": 2.59, "HSE06": 3.82}, {"member": "GaN", "r²SCAN+rVV10": 1.57, "r²SCAN": 1.55, "PBEsol": 1.1, "LDA": 1.3, "HSE06": 2.51}, {"member": "Al0.75Sc0.25N", "r²SCAN+rVV10": 2.78, "r²SCAN": 2.77, "PBEsol": 2.28, "LDA": 2.44, "HSE06": 3.62}, {"member": "Al0.67Sc0.33N", "r²SCAN+rVV10": 2.58, "r²SCAN": 2.59, "PBEsol": 2.14, "LDA": 2.27, "HSE06": 3.33}], "agreement": {"margin": 0.03, "all methods": {"on_each_member's_sign": {"agree": 4, "disagree": 0}, "on_each_pair's_order": {"agree": 6, "disagree": 0}}, "r²SCAN against r²SCAN+rVV10": {"on_each_member's_sign": {"agree": 4, "disagree": 0}, "on_each_pair's_order": {"agree": 6, "disagree": 0}, "mean_difference": -0.0075, "mean_absolute_difference_as_percent_of_the_mean_size": 0.5, "mean_absolute_difference_in_changes_between_members_as_percent_of_their_mean_size": 2.0}, "PBEsol against r²SCAN+rVV10": {"on_each_member's_sign": {"agree": 4, "disagree": 0}, "on_each_pair's_order": {"agree": 6, "disagree": 0}, "mean_difference": -0.505, "mean_absolute_difference_as_percent_of_the_mean_size": 20.4, "mean_absolute_difference_in_changes_between_members_as_percent_of_their_mean_size": 12.3}, "LDA against r²SCAN+rVV10": {"on_each_member's_sign": {"agree": 4, "disagree": 0}, "on_each_pair's_order": {"agree": 6, "disagree": 0}, "mean_difference": -0.325, "mean_absolute_difference_as_percent_of_the_mean_size": 13.1, "mean_absolute_difference_in_changes_between_members_as_percent_of_their_mean_size": 8.2}, "HSE06 against r²SCAN+rVV10": {"on_each_member's_sign": {"agree": 4, "disagree": 0}, "on_each_pair's_order": {"agree": 6, "disagree": 0}, "mean_difference": 0.845, "mean_absolute_difference_as_percent_of_the_mean_size": 34.1, "mean_absolute_difference_in_changes_between_members_as_percent_of_their_mean_size": 13.2}}}, {"quantity": "the barrier to uniform reversal by the layered hexagonal structure, in meV per formula unit", "methods_and_checks": ["DFT, from structures that the learned potential PET-MAD proposed. Each semilocal functional has its own relaxations, and any other method is a single point on those of r²SCAN+rVV10. A barrier is its top over the starting state, so it leaves out the larger climb from any lower structure on the way. Barriers have no measured values. The nearest checks against measurements follow, for r²SCAN+rVV10. The steepest slope of a uniform reversal's energy against its polarisation, in stress-free cells, against alloy films' coercive fields: 4.0 times as large on 9 values (mark 50%). This missed our marks. In clamped AlScN it's 6 times. Films switch by nuclei and moving walls. That slope's relative changes, against those of coercive fields: the changes are 39% off; 12 of 14 go the right way. This met our marks."], "members": [{"member": "AlN", "r²SCAN+rVV10": 224.2, "r²SCAN": 234.8, "PBEsol": 190.4, "LDA": 188.3, "HSE06": 223.4}, {"member": "GaN", "r²SCAN+rVV10": 397.2, "r²SCAN": 403.5, "PBEsol": 376.1, "LDA": 386.9, "HSE06": 399.9}, {"member": "Al0.75Sc0.25N", "r²SCAN+rVV10": 160.7, "r²SCAN": 170.9, "PBEsol": 124.6, "LDA": 120.1, "HSE06": 161.6}, {"member": "Al0.67Sc0.33N", "r²SCAN+rVV10": 123.0, "r²SCAN": 131.7, "PBEsol": 90.0, "LDA": 85.9, "HSE06": 122.7}], "agreement": {"margin": 2.0, "all methods": {"on_each_member's_sign": {"agree": 4, "disagree": 0}, "on_each_pair's_order": {"agree": 6, "disagree": 0}}, "r²SCAN against r²SCAN+rVV10": {"on_each_member's_sign": {"agree": 4, "disagree": 0}, "on_each_pair's_order": {"agree": 6, "disagree": 0}, "mean_difference": 8.95, "mean_absolute_difference_as_percent_of_the_mean_size": 4.0, "mean_absolute_difference_in_changes_between_members_as_percent_of_their_mean_size": 1.6}, "PBEsol against r²SCAN+rVV10": {"on_each_member's_sign": {"agree": 4, "disagree": 0}, "on_each_pair's_order": {"agree": 6, "disagree": 0}, "mean_difference": -31.0, "mean_absolute_difference_as_percent_of_the_mean_size": 13.7, "mean_absolute_difference_in_changes_between_members_as_percent_of_their_mean_size": 5.2}, "LDA against r²SCAN+rVV10": {"on_each_member's_sign": {"agree": 4, "disagree": 0}, "on_each_pair's_order": {"agree": 6, "disagree": 0}, "mean_difference": -31.0, "mean_absolute_difference_as_percent_of_the_mean_size": 13.7, "mean_absolute_difference_in_changes_between_members_as_percent_of_their_mean_size": 10.4}, "HSE06 against r²SCAN+rVV10": {"on_each_member's_sign": {"agree": 4, "disagree": 0}, "on_each_pair's_order": {"agree": 6, "disagree": 0}, "mean_difference": 0.625, "mean_absolute_difference_as_percent_of_the_mean_size": 0.5, "mean_absolute_difference_in_changes_between_members_as_percent_of_their_mean_size": 1.3}}}, {"quantity": "the barrier on the lowest free path found, in meV per formula unit", "methods_and_checks": ["DFT, from structures that the learned potential PET-MAD proposed. Each semilocal functional has its own relaxations, and any other method is a single point on those of r²SCAN+rVV10. A barrier is its top over the starting state, so it leaves out the larger climb from any lower structure on the way. On a free path the rows of atoms needn't reverse in step, so its barrier depends on the cell's size. The main method is r²SCAN+rVV10. The other methods have only the saddle that is highest in the main one. Barriers have no measured values. The nearest checks against measurements follow, for r²SCAN+rVV10. The steepest slope of a uniform reversal's energy against its polarisation, in stress-free cells, against alloy films' coercive fields: 4.0 times as large on 9 values (mark 50%). This missed our marks. In clamped AlScN it's 6 times. Films switch by nuclei and moving walls. That slope's relative changes, against those of coercive fields: the changes are 39% off; 12 of 14 go the right way. This met our marks."], "members": [{"member": "AlN", "r²SCAN+rVV10": 71.7, "r²SCAN": 68.4, "PBEsol": 68.8, "LDA": 71.4, "HSE06": 67.1}, {"member": "GaN", "r²SCAN+rVV10": 94.5, "r²SCAN": 89.4, "PBEsol": 88.4, "LDA": 94.6, "HSE06": 85.9}, {"member": "Al0.75Sc0.25N", "r²SCAN+rVV10": 52.5, "r²SCAN": 50.0, "PBEsol": 49.8, "LDA": 51.7, "HSE06": 49.4}, {"member": "Al0.67Sc0.33N", "r²SCAN+rVV10": 51.8, "r²SCAN": 50.2, "PBEsol": 48.4, "LDA": 49.9, "HSE06": 48.8}], "agreement": {"margin": 2.0, "all methods": {"on_each_member's_sign": {"agree": 4, "disagree": 0}, "on_each_pair's_order": {"agree": 5, "disagree": 0, "too_close_to_tell": 1}}, "r²SCAN against r²SCAN+rVV10": {"on_each_member's_sign": {"agree": 4, "disagree": 0}, "on_each_pair's_order": {"agree": 5, "disagree": 0, "too_close_to_tell": 1}, "mean_difference": -3.12, "mean_absolute_difference_as_percent_of_the_mean_size": 4.6, "mean_absolute_difference_in_changes_between_members_as_percent_of_their_mean_size": 7.7}, "PBEsol against r²SCAN+rVV10": {"on_each_member's_sign": {"agree": 4, "disagree": 0}, "on_each_pair's_order": {"agree": 5, "disagree": 0, "too_close_to_tell": 1}, "mean_difference": -3.78, "mean_absolute_difference_as_percent_of_the_mean_size": 5.6, "mean_absolute_difference_in_changes_between_members_as_percent_of_their_mean_size": 7.3}, "LDA against r²SCAN+rVV10": {"on_each_member's_sign": {"agree": 4, "disagree": 0}, "on_each_pair's_order": {"agree": 5, "disagree": 0, "too_close_to_tell": 1}, "mean_difference": -0.725, "mean_absolute_difference_as_percent_of_the_mean_size": 1.1, "mean_absolute_difference_in_changes_between_members_as_percent_of_their_mean_size": 4.4}, "HSE06 against r²SCAN+rVV10": {"on_each_member's_sign": {"agree": 4, "disagree": 0}, "on_each_pair's_order": {"agree": 5, "disagree": 0, "too_close_to_tell": 1}, "mean_difference": -4.83, "mean_absolute_difference_as_percent_of_the_mean_size": 7.1, "mean_absolute_difference_in_changes_between_members_as_percent_of_their_mean_size": 12.4}}}, {"quantity": "the polarisation that reverses by the layered hexagonal structure, in μC/cm²", "methods_and_checks": ["DFT, from structures that the learned potential PET-MAD proposed. Each semilocal functional has its own relaxations, and any other method is a single point on those of r²SCAN+rVV10. The nearest checks against measurements follow, for r²SCAN+rVV10. The polarisation, against the remanent one of AlScN, AlBN, AlYN, AlGdN, GaScN and ZnMgO films: 7% off on 15 values (mark 10%); the changes are 37% off; 6 of 6 go the right way. This met our marks."], "members": [{"member": "AlN", "r²SCAN+rVV10": 135.9, "r²SCAN": 135.6, "PBEsol": 134.6, "LDA": 136.7}, {"member": "GaN", "r²SCAN+rVV10": 135.6, "r²SCAN": 134.9, "PBEsol": 135.0, "LDA": 137.7}, {"member": "Al0.75Sc0.25N", "r²SCAN+rVV10": 109.6, "r²SCAN": 109.8, "PBEsol": 108.7, "LDA": 109.9}, {"member": "Al0.67Sc0.33N", "r²SCAN+rVV10": 102.8, "r²SCAN": 103.4, "PBEsol": 101.2, "LDA": 101.8}], "agreement": {"margin": 0.3, "all methods": {"on_each_member's_sign": {"agree": 4, "disagree": 0}, "on_each_pair's_order": {"agree": 5, "disagree": 1}}, "r²SCAN against r²SCAN+rVV10": {"on_each_member's_sign": {"agree": 4, "disagree": 0}, "on_each_pair's_order": {"agree": 5, "disagree": 0, "too_close_to_tell": 1}, "mean_difference": -0.05, "mean_absolute_difference_as_percent_of_the_mean_size": 0.4, "mean_absolute_difference_in_changes_between_members_as_percent_of_their_mean_size": 3.5}, "PBEsol against r²SCAN+rVV10": {"on_each_member's_sign": {"agree": 4, "disagree": 0}, "on_each_pair's_order": {"agree": 5, "disagree": 0, "too_close_to_tell": 1}, "mean_difference": -1.1, "mean_absolute_difference_as_percent_of_the_mean_size": 0.9, "mean_absolute_difference_in_changes_between_members_as_percent_of_their_mean_size": 2.7}, "LDA against r²SCAN+rVV10": {"on_each_member's_sign": {"agree": 4, "disagree": 0}, "on_each_pair's_order": {"agree": 5, "disagree": 0, "too_close_to_tell": 1}, "mean_difference": 0.55, "mean_absolute_difference_as_percent_of_the_mean_size": 0.9, "mean_absolute_difference_in_changes_between_members_as_percent_of_their_mean_size": 7.8}}}]}